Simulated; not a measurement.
{"formula": "KAgF3", "space_group": "Pnma", "property": "a calculation that gave no result", "of": {"calculation": "magnetocrystalline anisotropy", "settings": {"functional": "r2SCAN", "self-consistent": false}}, "method": {"name": "magnetocrystalline anisotropy, for the crystal as relaxed in r²SCAN", "program": "dft"}, "notes": ["The remaining notes are on the crystal's structure and ground state.", "r²SCAN can choose the wrong magnetic order, or give one to a crystal that really has none."], "caution": "The crystal's structure or ground state is in some doubt; see the notes after the results.", "structure": {"cell": {"a": 6.212, "b": 8.339, "c": 6.179}, "sites": [["K", "4c", 0.0402, 0.25, 0.4916], ["Ag", "4a", 0, 0, 0], ["F", "4c", 0.4783, 0.25, 0.5699], ["F", "8d", 0.2292, 0.5385, 0.6917]], "relaxed_in": "r²SCAN", "starting_structure": "a calculated one from the Materials Project"}, "ground_state": {"method": "r²SCAN", "program": "dft", "energy_above_hull_meV_per_atom": 0, "magnetic_order": "antiferromagnetic"}, "notes_on_the_results": {"notes": ["The anisotropy is not settled, since the spins' response to spin–orbit coupling could not be solved in second variation. Self-consistent runs, which don't need that response, weren't made.", "The remaining notes are on the crystal's structure and ground state.", "Against the structure on which the magnetic orders were first compared, the lowest one's relaxation strains the crystal by up to 2.6% and shifts atoms by up to 0.14 Å.", "Without a U, the gap in r²SCAN of a compound with moments on an open d shell can be several times too narrow."]}, "run_times": {"this_calculation": ["r²SCAN single point with force-theorem magnetic anisotropy, stopped by an error (20 atoms, 54 k-points, spin-polarised): 52 s on 16 vCPUs (AMD EPYC).", "r²SCAN single point (20 atoms, 54 k-points, spin-polarised): 20 s on 16 vCPUs (AMD EPYC).", "pymatgen, Ewald sums of magnetic dipoles: 2 s on 4 vCPUs (AMD EPYC).", "Together these used 19 vCPU-minutes."]}}